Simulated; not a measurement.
{"formula": "AgZn3Al2", "space_group": "Pmc2_1", "property": "plasma frequency and Fermi velocity", "method": {"name": "r²SCAN", "program": "The DFT code and BoltzTraP2 26.3.1", "known_error": "In our tests on 28 metals, its plasma frequencies missed the measured ones by 13% in the median and were mostly too high, most of all in the magnets Fe and FeSn, at 1.7 and 2.6 times the measured."}, "notes": ["BoltzTraP2 interpolated the bands from 3458 irreducible k-points. The sums over the Fermi surface are at 300 K, without spin–orbit coupling. The plasma frequency is Drude's, unscreened. All electrons are taken to have one mean free path λ, which isn't calculated. Correlations that make electrons heavier are left out."], "values": {"plasma_frequency_eV": 7.04, "rms_fermi_velocity_1e5_m_per_s": 10.3, "resistivity_times_mean_free_path_1e-16_ohm_m2": 11.2, "lowest_plasma_frequency_eV": 4.91, "highest_plasma_frequency_eV": 8.23, "resistivity_times_mean_free_path_along_best_axis_1e-16_ohm_m2": 8.72, "resistivity_times_mean_free_path_along_worst_axis_1e-16_ohm_m2": 18.8}, "structure": {"cell": {"a": 4.705, "b": 7.993, "c": 4.929}, "sites": [["Ag", "2a", 0, 0.0902, 0], ["Zn", "2a", 0, 0.4228, 0.0057], ["Zn", "2b", 0.5, 0.0835, 0.6593], ["Zn", "2b", 0.5, 0.2519, 0.1499], ["Al", "2a", 0, 0.2498, 0.4958], ["Al", "2b", 0.5, 0.4179, 0.649]], "relaxed_in": "r²SCAN", "starting_structure": "a calculated one from the Alexandria database"}, "ground_state": {"method": "r²SCAN", "program": "dft", "energy_above_hull_meV_per_atom": 65, "magnetic_order": "none"}, "notes_on_the_results": {"notes": ["The plasma frequency is 8.23 eV along a, 7.56 along c and 4.91 along b, with a root mean square of 7.04. On their own k-mesh, these sums have 0.28 states per eV and atom at the Fermi level.", "The resistivity times λ is 8.72 × 10⁻¹⁶ Ω m² along a, 9.99 along c and 18.8 along b, with a harmonic mean of 11.2."]}, "run_times": {"this_property": ["r²SCAN single point with band energies, 13 runs (12 atoms, 252 k-points): from 11 s (bands at 80 k-points) to 46 s (bands at 864 k-points) on 16 vCPUs, summing to 5.9 min.", "BoltzTraP2, band interpolation and Boltzmann transport, 4 runs (12 atoms, 7 bands): from 15 s (80 irreducible k-points) to 32 s (1,260 irreducible k-points) on 4 vCPUs (AMD EPYC), summing to 79 s.", "BoltzTraP2, band interpolation and Boltzmann transport (12 atoms, 7 bands, 3,458 irreducible k-points): 49 s on 32 vCPUs (AMD EPYC).", "Together these used 2.1 vCPU-hours."]}}